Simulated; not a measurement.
{"formula": "Rb3Nd2TmTe6", "space_group": "C2/m", "property": "effective masses", "method": {"name": "r²SCAN+rVV10 without spin–orbit coupling or phonons, as the bare bands' conductivity masses, averaged over each edge's carriers at 300 K", "program": "Our DFT code and BoltzTraP2 26.3.1", "known_error": "We have no test with 4f electrons in the core, and in our tests against HSE06 with spin–orbit coupling, r²SCAN's mean masses were 8% off for the electrons of 12 semiconductors and 13% off for the holes of nine, which were mostly too light."}, "notes": ["A carrier's mass is the harmonic mean over directions.", "The distance to the next band is the least at one k-point, among the states within 0.1 eV of the edge.", "Spin–orbit coupling on its heavy atoms can change the masses markedly.", "Real 4f levels, which are left out, can lie within the gap, and then take the place of a band edge.", "Coordinates of k are in the reciprocal axes of the conventional cell.", "The remaining notes are on the crystal's structure and ground state.", "Nd and Tm are calculated as trivalent, with their 4f electrons held in the core, so those moments and levels are left out. Their PAW files are pslibrary's, regenerated with an added f projector that was set by agreement with VASP.", "Tm's empty 4f level may really lie below the conduction band, and narrow the gap.", "The ground state leaves out spin–orbit coupling, which may narrow its gap.", "The gap in r²SCAN+rVV10 is typically 20 to 30% too narrow, by our tests."], "structure": {"cell": {"a": 7.882, "b": 13.652, "c": 8.841, "beta": 107.3}, "sites": [["Rb", "2a", 0, 0, 0], ["Rb", "4g", 0, 0.3298, 0], ["Nd", "4h", 0, 0.1662, 0.5], ["Tm", "2d", 0, 0.5, 0.5], ["Te", "4i", 0.2461, 0, 0.706], ["Te", "8j", 0.2294, 0.3386, 0.7044]], "relaxed_in": "r²SCAN+rVV10", "starting_structure": "a calculated one from the Alexandria database"}, "values": {"electron_mass_mₑ": 0.51, "electron_masses_by_direction_mₑ": {"along b": 0.44, "along a": 0.44, "normal to the ab plane": 0.74}, "electron_density_of_states_mass_mₑ": 1.4, "effective_density_of_conduction_states_at_300_K_per_cm3": 4e+19, "conduction_bottom_at": "zone-boundary point k = (0, 1, 0)", "distance_to_the_next_conduction_band_eV": 0.17, "hole_mass_mₑ": 0.54, "hole_masses_by_direction_mₑ": {"along a": 0.39, "along b": 0.39, "normal to the ab plane": 2.4}, "hole_density_of_states_mass_mₑ": 1.0, "effective_density_of_valence_states_at_300_K_per_cm3": 2.6e+19, "valence_top_at": "Γ", "distance_to_the_next_valence_band_eV": 0.0}, "ground_state": {"method": "r²SCAN+rVV10", "program": "our DFT code", "energy_above_hull_meV_per_atom": 3, "magnetic_order_without_4f_moments": "none"}, "notes_on_the_results": {"notes": ["Two bands meet at the valence top, to within 5 meV."]}, "run_times": {"this_property": ["Our DFT code, r²SCAN+rVV10 single point with band energies, 6 runs (12 atoms, 3×3×3 k-mesh): from 10 s (bands at 38 k-points) to 58 s (bands at 320 k-points) on 16 vCPUs, summing to 2.7 min.", "BoltzTraP2, band interpolation and Boltzmann transport (12 atoms, 6 bands, 771 irreducible k-points): 18 s on 4 vCPUs (Intel Xeon).", "Together these used 44 vCPU-minutes."]}}